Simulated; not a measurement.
{"formula": "TiRh6Ir", "space_group": "Fm-3m", "property": "Bader charges", "method": {"name": "r²SCAN, with Bader's analysis of the density", "program": "our DFT code", "known_error": "In our tests on over 100 crystals, our DFT code's and VASP's mean charges of an element differed by 0.01 e in the median, and by about 0.3 e at most, in perchlorates, where our DFT code's match a calculation with all the electrons."}, "notes": ["A Bader charge is not an oxidation state: in a salt it's usually smaller, and in an alloy it also counts how the atoms share the space.", "Our own script averages the atoms' charges, and gives any maximum of the density on a bond between two like atoms of a non-metal or metalloid to those atoms.", "Electrons between the atoms, as in an electride, count as an atom's unless the density has a maximum there.", "The values leave out spin–orbit coupling."], "values": {"mean_charges_e": {"Ti": 1.56, "Rh": -0.23, "Ir": -0.21}, "mean_basin_volumes_Å3": {"Ti": 8.9, "Rh": 14.4, "Ir": 15.4}}, "structure": {"cell": {"a": 7.627}, "sites": [["Ti", "4a", 0, 0, 0], ["Rh", "24d", 0, 0.25, 0.25], ["Ir", "4b", 0.5, 0.5, 0.5]], "relaxed_in": "r²SCAN", "starting_structure": "a calculated one from the Open Quantum Materials Database"}, "ground_state": {"method": "r²SCAN", "program": "our DFT code", "energy_above_hull_meV_per_atom": 0, "magnetic_order": "none"}, "run_times": {"this_property": ["Our DFT code, r²SCAN single point with Bader charges (8 atoms, 9×9×9 k-mesh): 13 s on 4 vCPUs (AMD EPYC)."]}}